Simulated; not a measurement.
{"formula": "CsK5O2I2", "space_group": "Cmmm", "property": "refractive index and optical absorption", "method": {"name": "r²SCAN+rVV10 by independent particles, moved to HSE06's gap, without excitons, local fields, phonons or spin–orbit coupling", "program": "dft", "known_error": "In our tests on 54 crystals with direct gaps over 1.2 eV, it missed the refractive index measured below the gap by 3% on average, while Abbe numbers were about a quarter too high, and absorption near the edge was often only half the measured."}, "notes": ["If p, d or f levels of I form a band edge, spin–orbit coupling mixes them, which can brighten a weak or forbidden transition, though not one that parity forbids, and can shrink the spread between polarisations.", "The onsets share the error of HSE06's gap. In our tests on 150 semiconductors to which it gave 1 to 4 eV, HSE06 missed the measured gap by 0.3 eV on average, and was up to about 1 eV too narrow in ionic ones.", "The remaining notes are on the crystal's structure and ground state.", "The gap in r²SCAN+rVV10 is typically 20 to 30% too narrow, by our tests."], "caution": "Some of these results are doubtful; see the notes after them.", "structure": {"cell": {"a": 10.596, "b": 10.985, "c": 5.285}, "sites": [["Cs", "2a", 0, 0, 0], ["K", "2b", 0.5, 0, 0], ["K", "4e", 0.25, 0.25, 0], ["K", "4j", 0, 0.2586, 0.5], ["O", "4i", 0, 0.2607, 0], ["I", "4h", 0.2604, 0, 0.5]], "relaxed_in": "r²SCAN+rVV10", "starting_structure": "a calculated one, made by putting other elements into a structure from the Materials Project or the Crystallography Open Database and relaxing it with the learned potential PET-OMat"}, "values": {"refractive_index_at_long_wavelengths": 1.75, "electronic_permittivity": 3.06, "refractive_index_at_589_nm": 1.84, "refractive_index_at_589_nm_by_polarisation": {"along a": 1.81, "along b": 1.89, "along c": 1.81}, "birefringence_at_long_wavelengths": 0.03, "birefringence_at_589_nm": 0.083, "abbe_number": null, "onset_of_direct_absorption_at_1_per_μm_eV": 2.33, "onset_above_band_gap_eV": 0.28, "onset_of_direct_absorption_at_10_per_μm_eV": 4.64, "direct_absorption_at_589_nm_per_μm": 0.37, "efficiency_of_an_ideal_solar_cell_0.5_μm_thick_by_direct_absorption_percent": 14.9}, "ground_state": {"method": "r²SCAN+rVV10", "program": "dft", "energy_above_hull_meV_per_atom": 25, "magnetic_order": "none"}, "notes_on_the_results": {"notes": ["Every transition is moved up by 0.80 eV, which makes the least direct gap 2.05 eV, as in HSE06. That is also its band gap.", "The transition across r²SCAN+rVV10's least direct gap, at Γ, is weak: its Kane energy 2|p|²/m is 0.22 eV, as a mean over polarisations (0.00 along a, 0.67 along b and 0.00 along c). No transition at that point up to 3.0 eV higher has a mean Kane energy of 1 eV.", "Some polarisation reaches 1 per μm at 2.10 eV, and at 2.38 eV all of them do, a spread of 0.28 eV. By axis, it is first reached at 2.38 eV along a, 2.10 eV along b and 2.36 eV along c.", "Up to 9 eV, the mean ε₂, smoothed by 0.1 eV, has peaks of 1.4 at 5.1 eV and 4.7 at 8.4 eV.", "Light of 589 nm lies above the direct gap, so the index there is the real part of a complex one, which we haven't tested and which can change fast with the wavelength. The mean index rises by 0.0332 from 656 to 486 nm, for an Abbe number of 25.1, which doesn't count, since the crystal absorbs at or near those wavelengths.", "Sunlight (AM1.5G) offers 13.4 mA/cm² above the band gap of 2.05 eV, of which a film 500 nm thick on a mirror, with no reflection at its front, absorbs 9.3. With only the radiative loss of a perfect absorber with that gap, a film's efficiency would be 14.9%."]}, "run_times": {"this_property": ["HSE06 single point with band energies (10 atoms, 54 k-points, bands at 4 k-points): 21 s on 16 vCPUs (Intel Xeon).", "r²SCAN+rVV10 single point with independent-particle optics (10 atoms, 54 k-points, 104 bands, k·p interpolation between the k-points): 63 s on 4 vCPUs (Intel Xeon).", "r²SCAN+rVV10 single point with independent-particle optics (10 atoms, 54 k-points, 1 k-point for the optics, 17 empty bands): 30 s on 4 vCPUs (Intel Xeon).", "Together these used 12 vCPU-minutes."]}}